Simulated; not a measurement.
{"material": "HfO2 with Zr on 25% of the cation sites, with the dopants filling adjacent cation planes in turn, normal to the polar phase's c axis, stress-free", "series": ["HfO2 with 8 Zr on cation sites, in a cell of 32 formula units, stress-free: the dopants' arrangement changes", "HfO2 with n Zr on cation sites, in a cell of 32 formula units, with the dopants filling adjacent cation planes in turn, normal to the polar phase's c axis, stress-free: the number n changes"], "method": "Plane-wave PAW DFT in our DFT code, with static nuclei, in a neutral periodic cell of 32 formula units, Hf24Zr8O64. Structures were searched with the learned potential PET-MAD, which also proposed the steps, and relaxed on r²SCAN+rVV10's forces at the k-point (¼, ¼, ¼). Values in r²SCAN, PBEsol and LDA are each relaxed again in that functional, on its own lattice, and HSE06's are single points on the r²SCAN+rVV10 structures. Energies, gaps and charges are taken on four k-points that include Γ, after a search for lower electronic states, which also tries spin in the main method, and in the others if the gap is narrow. A gap is between the last filled and the first empty level there, a defect's included. The smooth cutoff is centred at 570 eV, or 510 eV in HSE06. The cell's edges are free and its angles held. The polar phase's long axis is a, its polar and spacer layers alternate along b, and its polar axis is c. Space groups are those of the pure oxides. The starting state was tested for a plateau by relaxing its atoms further, towards 0.001 eV/Å, and then its cell if they moved, and any fall of over 0.5 meV per formula unit was kept. The reversed states and any minimum on a route weren't tested so. Coordinations are Hoppe's effective ones, with their weighted bond lengths. The dopants' and vacancies' sites aren't searched again in the reversed state, so it can differ in energy. Uniform reversal is a climbing elastic band on which the rows of anions along c are held in step, as is the ions' net shift along a and b. The atoms are otherwise free. A barrier is its top over the starting state. That top wasn't tested for a second unstable direction, so a lower way may lie beside it. The polarisation is half the charge that a reversal moves along c, by Berry phases. Those phases, and the images' and the reversed state's energies, are at (¼, ¼, ¼). The steepest slope is the field along c at which the band's own path would run downhill throughout. Nothing is relaxed in a field, so it only estimates the intrinsic coercive field. Real films switch by nuclei and moving walls, at lower fields. The free path holds no atoms, and its barrier depends on the cell's size. It was searched with PET-MAD, on which its way between the saddles rests. The other methods have only the saddle that is highest in the main one.", "known_errors": ["The checks against measurements give mean differences, for r²SCAN+rVV10 unless another method is named. Our marks were set beforehand. A value's is in brackets, and changes between compositions or stresses have to be within 50% of their size, with 80% going the right way.", "The polarisation by the tetragonal route, against spontaneous ones inferred from Y-doped HfO2 films: 12% off on 3 values (mark 20%). This met our marks.", "That polarisation, against √3 times the remanent one of (111) HfO2 films with Ce, Y or Zr: 2.1 times as large on 5 values (mark 20%); the changes are 46% off; 2 of 2 go the right way. This missed our marks. A remanent value counts only the part of a film that is polar and switches.", "The steepest slope of a uniform reversal's energy against its polarisation, on the route where it's least, against the coercive fields along c of (111) HfO2 films with Ce, Y or Zr: 7.7 times as large on 5 values (mark 50%). This missed our marks. Films switch by nuclei and moving walls.", "Barriers have no measured values. Other dopants weren't checked, nor the effects of vacancies or strain.", "VASP's r²SCAN+rVV10 differs by 4% on 22 barriers (of 74 meV per formula unit on average).", "In undoped crystals, on 24 barriers (of 106 meV per formula unit on average), the differences from the RPA are 5% for r²SCAN+rVV10, 7% for r²SCAN, 5% for PBEsol, 9% for LDA and 12% for HSE06.", "The free path is searched twice, the second time harder, and the lower sound one is kept. ", "Our DFT code warns that the Berry phases' mesh is coarse, but 2×2×4 k-points changed 15 polarisations by 0.3% at most.", "Another quasi-random arrangement of the dopants changed 48 uniform barriers by 11% on average, and 37 meV per formula unit at most."], "starting_state": {"r²SCAN+rVV10": {"a_b_c_A": [5.24, 5.029, 5.053], "volume_per_cation_site_A3": 33.3, "by_element": {"Zr": {"coordination": 6.8, "bond_A": 2.145, "bader_charge_e": 2.69}, "Hf": {"coordination": 6.8, "bond_A": 2.133, "bader_charge_e": 2.73}, "O": {"coordination": 3.4, "bond_A": 2.134, "bader_charge_e": -1.36}}, "mean_anion_shifts_from_fluorite_A": {"tetragonal_along_a": 0.352, "polar_along_c": 0.286, "antipolar_along_c": 0.284}}, "gap_eV": {"r²SCAN+rVV10": 4.59, "HSE06": 5.73}}, "uniform_reversal": {"by the tetragonal structure": {"motion": "The threefold oxygens go back through their fluorite sites, and the same layers end polar.", "barrier_meV_per_formula_unit": {"r²SCAN+rVV10": 73.4, "r²SCAN": 72.6, "PBEsol": 69.1, "LDA": 66.7, "HSE06": 70.1}, "polarisation_uC_per_cm2": {"r²SCAN+rVV10": 53.8, "r²SCAN": 52.1, "PBEsol": 54.4, "LDA": 56.7}, "steepest_slope_as_a_field_there_and_back_MV_per_cm": {"r²SCAN+rVV10": [17.2, 17.2], "r²SCAN": [17.0, 16.8], "PBEsol": [16.3, 16.2], "LDA": [17.0, 17.0]}, "reversed_state's_energy_meV_per_formula_unit": {"r²SCAN+rVV10": 0.0, "r²SCAN": 0.0, "PBEsol": 0.0, "LDA": 0.0}, "r²SCAN+rVV10": {"tetragonal_minimum": "yes", "anions'_mean_travel_against_the_cations_A": 0.572, "effective_charge_of_an_anion_over_that_travel_e": -1.95, "images": {"charge_switched_uC_per_cm2": [0.0, 7.1, 13.9, 21.0, 28.6, 34.9, 54.0, 72.9, 79.1, 86.6, 93.7, 100.5, 107.6], "energy_meV_per_formula_unit": [0.0, 9.3, 31.1, 55.4, 70.6, 73.4, 67.7, 73.4, 70.6, 55.4, 31.2, 9.4, 0.0], "largest_force_left_eV_per_A": 0.04}}, "top": {"r²SCAN+rVV10": {"a_b_c_A": [5.203, 5.059, 5.063], "volume_per_cation_site_A3": 33.31, "by_element": {"Zr": {"coordination": 6.6, "bond_A": 2.149, "bader_charge_e": 2.7}, "Hf": {"coordination": 6.3, "bond_A": 2.125, "bader_charge_e": 2.74}, "O": {"coordination": 3.2, "bond_A": 2.131, "bader_charge_e": -1.36}}, "mean_anion_shifts_from_fluorite_A": {"tetragonal_along_a": 0.288, "polar_along_c": -0.092, "antipolar_along_c": -0.055}}, "gap_eV": {"r²SCAN+rVV10": 5.03, "HSE06": 6.19}}}, "with the layers changing roles": {"motion": "The spacer layers turn polar as the polar ones turn into spacers. Halfway is the Pbcn structure, or the tetragonal one where the antipolar shift vanishes.", "barrier_meV_per_formula_unit": {"r²SCAN+rVV10": 93.5, "r²SCAN": 65.7, "PBEsol": 92.1, "LDA": 138.3, "HSE06": 52.3}, "HSE06_along_the_band": {"about": "The r²SCAN+rVV10 top is image 4, where the start is 0. HSE06 was run on each inner image whose r²SCAN+rVV10 energy over the start is positive and exceeds 80% of HSE06's at that top, and its highest counts as its top. Its own path wasn't relaxed.", "energy_by_image_meV_per_formula_unit": {"2": 35.6, "3": 52.3, "4": 48.6, "5": 24.9, "6": 7.2, "7": 24.6, "8": 48.5, "9": 52.3, "10": 35.9}}, "another_way": "In r²SCAN+rVV10 this band keeps an antipolar shift halfway, as the Pbcn structure does. A second band to the same state, begun by the tetragonal structure, has a barrier of 73.5 meV per formula unit. So this route's other values aren't for the lowest way to that state.", "polarisation_uC_per_cm2": {"r²SCAN+rVV10": 53.8, "r²SCAN": 52.0, "PBEsol": 54.4, "LDA": 56.7}, "steepest_slope_as_a_field_there_and_back_MV_per_cm": {"r²SCAN+rVV10": [17.2, 17.2], "r²SCAN": [14.5, 14.5], "PBEsol": [16.9, 16.8], "LDA": [22.0, 22.0]}, "reversed_state's_energy_meV_per_formula_unit": {"r²SCAN+rVV10": 0.0, "r²SCAN": 0.0, "PBEsol": 0.0, "LDA": 0.0}, "antipolar_shift_near_halfway_A": {"r²SCAN+rVV10": 0.39, "r²SCAN": 0.4, "PBEsol": 0.39, "LDA": 0.38}, "r²SCAN+rVV10": {"anions'_mean_travel_against_the_cations_A": 0.572, "effective_charge_of_an_anion_over_that_travel_e": -1.95, "images": {"charge_switched_uC_per_cm2": [0.0, 10.5, 21.8, 31.8, 40.0, 48.6, 53.8, 58.9, 67.7, 75.8, 85.7, 97.1, 107.6], "energy_meV_per_formula_unit": [0.0, 16.5, 55.6, 84.8, 93.6, 85.0, 77.4, 84.9, 93.6, 84.9, 55.9, 16.8, 0.0], "largest_force_left_eV_per_A": 0.03}}, "top": {"r²SCAN+rVV10": {"a_b_c_A": [5.525, 5.003, 5.133], "volume_per_cation_site_A3": 35.47, "by_element": {"Zr": {"coordination": 5.8, "bond_A": 2.107, "bader_charge_e": 2.7}, "Hf": {"coordination": 5.8, "bond_A": 2.083, "bader_charge_e": 2.74}, "O": {"coordination": 2.9, "bond_A": 2.089, "bader_charge_e": -1.36}}, "mean_anion_shifts_from_fluorite_A": {"tetragonal_along_a": 0.487, "polar_along_c": 0.084, "antipolar_along_c": 0.315}}, "gap_eV": {"r²SCAN+rVV10": 5.24, "HSE06": 6.41}}}, "across the cation planes": {"motion": "The threefold oxygens go on through a plane of cations, by the Pbcm structure. That moves charge the opposite way to the other two routes.", "barrier_meV_per_formula_unit": {"r²SCAN+rVV10": 158.2, "r²SCAN": 172.2, "PBEsol": 161.6, "LDA": 157.4, "HSE06": 191.1}, "polarisation_uC_per_cm2": {"r²SCAN+rVV10": 67.8, "r²SCAN": 68.9, "PBEsol": 67.4, "LDA": 67.1}, "steepest_slope_as_a_field_there_and_back_MV_per_cm": {"r²SCAN+rVV10": [16.5, 16.5], "r²SCAN": [17.4, 17.4], "PBEsol": [17.0, 17.0], "LDA": [17.2, 17.2]}, "reversed_state's_energy_meV_per_formula_unit": {"r²SCAN+rVV10": 0.0, "r²SCAN": 0.0, "PBEsol": 0.0, "LDA": 0.0}, "r²SCAN+rVV10": {"anions'_mean_travel_against_the_cations_A": 0.691, "effective_charge_of_an_anion_over_that_travel_e": -2.04, "images": {"charge_switched_uC_per_cm2": [0.0, 8.1, 19.0, 33.2, 50.0, 67.7, 85.6, 102.4, 116.6, 127.5, 135.6], "energy_meV_per_formula_unit": [0.0, 9.7, 41.2, 89.7, 138.0, 158.1, 137.9, 89.5, 41.0, 9.6, 0.0], "largest_force_left_eV_per_A": 0.04}}, "top": {"r²SCAN+rVV10": {"a_b_c_A": [5.272, 4.985, 4.937], "volume_per_cation_site_A3": 32.44, "by_element": {"Zr": {"coordination": 6.1, "bond_A": 2.122, "bader_charge_e": 2.68}, "Hf": {"coordination": 6.1, "bond_A": 2.114, "bader_charge_e": 2.72}, "O": {"coordination": 3.1, "bond_A": 2.102, "bader_charge_e": -1.35}}, "mean_anion_shifts_from_fluorite_A": {"tetragonal_along_a": 0.37, "polar_along_c": 0.617, "antipolar_along_c": 0.617}}, "gap_eV": {"r²SCAN+rVV10": 4.78, "HSE06": 5.81}}}}, "easiest_uniform_route": {"r²SCAN+rVV10": "by the tetragonal structure or with the layers changing roles (within 2 meV)", "r²SCAN": "with the layers changing roles", "note": "r²SCAN+rVV10 counts the second band with the layers changing roles. The other methods have only the first bands."}, "lowest_free_path_found": {"search": "PET-MAD relaxed 14 paths, towards 3 reversed states. The one that was kept, by its r²SCAN+rVV10 top, began as the route across the cation planes, taken by single rows of oxygen. It has 6 high summits in PET-MAD, of which r²SCAN+rVV10 refined 2. No path began from the second, lower band with the layers changing roles, which might have led to a lower one.", "barrier_meV_per_formula_unit": {"r²SCAN+rVV10": 59.1, "r²SCAN": 63.7, "PBEsol": 58.3, "LDA": 58.0}, "PET-MAD": {"deepest_well_on_the_way_under_both_polar_states_meV_per_formula_unit": 14}, "r²SCAN+rVV10": {"barrier_eV_per_cell": 1.89, "barrier_over_the_lowest_uniform_one": 0.81, "rows_of_oxygen_at_the_top": {"under a fifth of the way": 5, "on their way": 3, "over four fifths of the way": 0}}, "top": {"r²SCAN+rVV10": {"a_b_c_A": [5.236, 5.001, 5.045], "volume_per_cation_site_A3": 33.03, "by_element": {"Zr": {"coordination": 6.7, "bond_A": 2.143, "bader_charge_e": 2.69}, "Hf": {"coordination": 6.7, "bond_A": 2.13, "bader_charge_e": 2.73}, "O": {"coordination": 3.4, "bond_A": 2.129, "bader_charge_e": -1.36}}, "mean_anion_shifts_from_fluorite_A": {"tetragonal_along_a": 0.353, "polar_along_c": 0.45, "antipolar_along_c": 0.452}}, "gap_eV": {"r²SCAN+rVV10": 4.7, "HSE06": 5.82}}}, "changes": {"from": "HfO2 with Zr on 25% of the cation sites, stress-free", "the barrier to uniform reversal by the tetragonal structure, in meV per formula unit": {"r²SCAN+rVV10": -0.1, "r²SCAN": 0.1, "PBEsol": 0.0, "LDA": -0.7, "HSE06": 0.3, "methods_agree_on_the_sign": "too close to tell"}, "the barrier to uniform reversal with the layers changing roles, in meV per formula unit": {"r²SCAN+rVV10": -1.7, "r²SCAN": -1.8, "PBEsol": -1.4, "LDA": -1.0, "HSE06": -0.9, "methods_agree_on_the_sign": "too close to tell"}, "the barrier to uniform reversal across the cation planes, in meV per formula unit": {"r²SCAN+rVV10": 0.4, "r²SCAN": 0.5, "PBEsol": 0.2, "LDA": 0.2, "HSE06": 0.3, "methods_agree_on_the_sign": "too close to tell"}, "the barrier on the lowest free path found, in meV per formula unit": {"r²SCAN+rVV10": -0.2, "r²SCAN": -0.2, "PBEsol": -0.3, "LDA": -0.3, "HSE06": -0.4, "methods_agree_on_the_sign": "too close to tell"}, "the polarisation that reverses by the tetragonal structure, in μC/cm²": {"r²SCAN+rVV10": 0.0, "r²SCAN": 0.0, "PBEsol": 0.0, "LDA": -0.1, "methods_agree_on_the_sign": "too close to tell"}, "the polarisation that reverses across the cation planes, in μC/cm²": {"r²SCAN+rVV10": 0.0, "r²SCAN": 0.0, "PBEsol": 0.1, "LDA": 0.1, "methods_agree_on_the_sign": "too close to tell"}}, "r²SCAN+rVV10_structure_at_the_top_by_the_tetragonal_structure": {"cell_A": [[10.405, 0.0, 0.0], [0.0, 10.119, 0.0], [0.0, 0.0, 10.126]], "fractional_positions": {"Zr": "0.9971 0.0007 0.0242; 0.9971 0.5007 0.0242; 0.2471 0.2492 0.0243; 0.2471 0.7492 0.0243; 0.4971 0.0007 0.0242; 0.4971 0.5007 0.0242; 0.7471 0.2492 0.0243; 0.7471 0.7492 0.0243", "Hf": "0.9957 0.0020 0.5252; 0.0056 0.2480 0.2757; 0.0037 0.2483 0.7746; 0.9957 0.5020 0.5252; 0.0056 0.7479 0.2757; 0.0037 0.7483 0.7746; 0.2556 0.0020 0.2757; 0.2537 0.0016 0.7746; 0.2457 0.2479 0.5252; 0.2556 0.5020 0.2757; 0.2537 0.5016 0.7746; 0.2457 0.7479 0.5252; 0.4957 0.0020 0.5252; 0.5056 0.2479 0.2757; 0.5037 0.2483 0.7746; 0.4957 0.5020 0.5252; 0.5056 0.7479 0.2757; 0.5037 0.7483 0.7746; 0.7556 0.0020 0.2757; 0.7537 0.0017 0.7747; 0.7457 0.2479 0.5252; 0.7556 0.5020 0.2757; 0.7537 0.5017 0.7747; 0.7457 0.7479 0.5252", "O": "0.1506 0.1183 0.1469; 0.1025 0.1184 0.3970; 0.1486 0.1180 0.6460; 0.1022 0.1209 0.8954; 0.0936 0.3647 0.1363; 0.1590 0.3649 0.3850; 0.0926 0.3645 0.6347; 0.1539 0.3686 0.8858; 0.1506 0.6183 0.1469; 0.1025 0.6184 0.3970; 0.1486 0.6180 0.6460; 0.1022 0.6209 0.8954; 0.0936 0.8647 0.1363; 0.1590 0.8649 0.3850; 0.0926 0.8645 0.6347; 0.1539 0.8686 0.8858; 0.4006 0.1319 0.1469; 0.3525 0.1317 0.3969; 0.3986 0.1321 0.6460; 0.3522 0.1291 0.8953; 0.3435 0.3854 0.1361; 0.4090 0.3852 0.3849; 0.3426 0.3855 0.6346; 0.4039 0.3815 0.8857; 0.4006 0.6319 0.1469; 0.3525 0.6317 0.3969; 0.3986 0.6321 0.6460; 0.3522 0.6291 0.8953; 0.3435 0.8854 0.1362; 0.4090 0.8852 0.3849; 0.3426 0.8855 0.6346; 0.4039 0.8815 0.8857; 0.6506 0.1183 0.1469; 0.6025 0.1184 0.3970; 0.6486 0.1180 0.6460; 0.6022 0.1209 0.8954; 0.5936 0.3647 0.1363; 0.6590 0.3649 0.3850; 0.5927 0.3645 0.6347; 0.6539 0.3686 0.8858; 0.6506 0.6183 0.1469; 0.6025 0.6184 0.3970; 0.6486 0.6180 0.6460; 0.6022 0.6209 0.8954; 0.5936 0.8647 0.1363; 0.6590 0.8649 0.3850; 0.5926 0.8645 0.6347; 0.6539 0.8686 0.8858; 0.9006 0.1318 0.1469; 0.8525 0.1316 0.3970; 0.8986 0.1320 0.6460; 0.8522 0.1291 0.8954; 0.8435 0.3854 0.1362; 0.9090 0.3851 0.3849; 0.8426 0.3855 0.6347; 0.9039 0.3814 0.8857; 0.9006 0.6318 0.1469; 0.8525 0.6316 0.3970; 0.8986 0.6320 0.6460; 0.8522 0.6291 0.8954; 0.8435 0.8854 0.1362; 0.9090 0.8851 0.3849; 0.8426 0.8855 0.6347; 0.9039 0.8814 0.8857"}}, "run_times": ["tighter r²SCAN+rVV10 relaxations of the phases in our DFT code, 5 runs (96 atoms): 76 to 222 s each on 8 vCPUs (AMD EPYC, Intel Xeon).", "one route's r²SCAN+rVV10 relaxations and elastic bands in our DFT code, with starts and steps from PET-MAD, 4 runs (96 atoms): 552 to 1,849 s each on 8 vCPUs (AMD EPYC, Intel Xeon).", "a search for paths with PET-MAD, and its r²SCAN+rVV10 saddles in our DFT code, 2 runs (96 atoms): 926 to 1,900 s each on 16 vCPUs (Intel Xeon).", "r²SCAN+rVV10 single points in our DFT code, with a search for lower electronic states and Bader charges (96 atoms): 1,994 s on 8 vCPUs (AMD EPYC).", "the phases, bands and saddle relaxed again in r²SCAN, in our DFT code, with steps from PET-MAD (96 atoms): 2,827 s on 8 vCPUs (Intel Xeon).", "tighter r²SCAN relaxations of the phases in our DFT code (96 atoms): 772 s on 8 vCPUs (Intel Xeon).", "r²SCAN single points in our DFT code, with a search for lower electronic states (96 atoms): 615 s on 8 vCPUs (AMD EPYC).", "the phases, bands and saddle relaxed again in PBEsol, in our DFT code, with steps from PET-MAD (96 atoms): 1,640 s on 8 vCPUs (AMD EPYC).", "tighter PBEsol relaxations of the phases in our DFT code (96 atoms): 212 s on 8 vCPUs (AMD EPYC).", "PBEsol single points in our DFT code, with a search for lower electronic states (96 atoms): 585 s on 8 vCPUs (Intel Xeon).", "the phases, bands and saddle relaxed again in LDA, in our DFT code, with steps from PET-MAD (96 atoms): 2,092 s on 8 vCPUs (AMD EPYC).", "tighter LDA relaxations of the phases in our DFT code (96 atoms): 176 s on 8 vCPUs (AMD EPYC).", "LDA single points in our DFT code, with a search for lower electronic states (96 atoms): 134 s on 8 vCPUs (AMD EPYC).", "HSE06 single points in our DFT code, with a search for lower electronic states (96 atoms): 4,780 s on 16 vCPUs (Intel Xeon).", "r²SCAN+rVV10 single points in our DFT code, with a search for lower electronic states and Berry phases (96 atoms): 2,514 s on 8 vCPUs (AMD EPYC).", "r²SCAN single points in our DFT code, with a search for lower electronic states and Berry phases (96 atoms): 2,888 s on 8 vCPUs (AMD EPYC).", "PBEsol single points in our DFT code, with a search for lower electronic states and Berry phases (96 atoms): 2,047 s on 8 vCPUs (Intel Xeon).", "LDA single points in our DFT code, with a search for lower electronic states and Berry phases (96 atoms): 471 s on 8 vCPUs (AMD EPYC).", "r²SCAN+rVV10 single points in our DFT code, with a search for lower electronic states (96 atoms): 339 s on 8 vCPUs (Intel Xeon).", "HSE06 single points in our DFT code, with a search for lower electronic states (96 atoms): 78 s on one H100."]}